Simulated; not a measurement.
{"film": "amorphous In–Ga–Zn oxide (In:Ga:Zn = 2:1:3)", "defect": "one added H", "method": "Plane-wave PAW DFT in VASP 6.6.1, with the potentials In_d, Ga_d_GW, Zn, O and H, at 450 eV, in a periodic amorphous cell of about 72 metal atoms, made self-consistent at the one k-point (¼, ¼, ¼). Each run begins with a rough one in PBEsol, which in a charged cell gives a BRMIX warning, as it starts from neutral atoms. Every run is a single point at a structure that r²SCAN relaxed in our DFT code, in a cell that a learned potential had quenched. A defect's structure is a minimum from a search about one site. It needn't be the lowest there, nor its charge the stable one. The cell has one defect for about 100 O, and a uniform background cancels any charge. Its O are matched to the perfect film's by the least movement, which also names any vacant site, and a distance from the defect is from the nearest of that site and its H. r²SCAN and LAK are meta-GGAs, and HSE06 is a screened hybrid. A quadrupole coupling, as NMR sees it, is C_Q = eQV_zz/h, where V_zz is the largest principal value in size of the electric field gradient at the nucleus, with the atoms at rest and no spin. η is that tensor's asymmetry, from 0 to 1, and near 1 the sign of C_Q means little. Q is 2.85783 for ²H, −25.58 for ¹⁷O, 772 for ¹¹⁵In, 107 for ⁷¹Ga and 122 for ⁶⁷Zn, in mb (Pyykkö, Mol. Phys. 116, 1328, 2018), the last good to 8%. The cores are frozen, so their polarisation is left out. The atoms described are any H, any hydroxyl's O, the nearest metal to any H on metal and, where electrons are trapped, the nearby metal or pair of metals whose spheres gain most s electrons in r²SCAN. Beside an H, those must also match the metals that hold the electrons in our DFT code. If that leaves no O or no metal, the most changed one is added, which is that within 4 Å whose 1s level the defect moves most, up or down. In, Ga and Zn count as bonded to O within 2.65, 2.35 and 2.5 Å, and to H within 2.45, 2.2 and 2.25, and H to O within 1.3.", "film's_making": "The film is modelled by 7 cubic, periodic and stoichiometric cells of 162 atoms, with no surface and no hydrogen of their own. A learned potential cooled each from a melt, at 10 K/ps from 1,900 to 700 K, at no pressure. 3 more of this film's cells were dropped for beginning to crystallise. r²SCAN relaxed the cells to zero pressure, though a cube keeps a shear stress of about 1 GPa, and aged them: it put a vacancy (neutral, and +2) or a proton at each O, or a hydride beside each metal atom, relaxed, undid that and relaxed again, and kept any form that was over 0.04 eV lower with no O–O or metal–metal bond. A wider search can still find lower ones. A sputtered or ALD film isn't made so, and its structure may differ.", "known_errors": "Against PySCF's r²SCAN with all electrons in 11 small molecules, the gradients at In, Ga and Zn were on average 10 to 12% too small with the usual potentials, and 2 to 4% with semicore ones, which free the next s and p shells. With either they were about 4% too small at O, and 3% too large at H. In four cells of amorphous InGaZnO₄, semicore potentials raised In's by 10%, Ga's by 9% and Zn's by 4%. No value here is corrected for that. In five defects' cells with the usual potentials, a cutoff of 600 eV or four k-points moved an element's in r²SCAN by under 1% on average. No larger cell was tried, and no second code has repeated a film.", "lab_check": "Against seven measured couplings of Zn, Ga and O in crystalline oxides and hydroxides, r²SCAN's median miss was 20%, which misses our bar of 15%, LAK's 20% and HSE06's 18%. r²SCAN's were 20 to 26% too small at three Ga, 43% at the one Zn, and up to 17% too large at three O. With semicore potentials, which we tried afterwards, its median miss was 18%. We found none at In or H, or in a film.", "series": "Quadrupole couplings: added H atoms in amorphous In–Ga–Zn oxide (In:Ga:Zn = 2:1:3)", "cell": {"name": "cell 2, site 126", "atoms_with_no_defect": "In24 Ga12 Zn36 O90", "side_Å": 12.63, "film's_density_g/cm³": 6.06}, "charge": "+1", "hydrogen_is": "a hydroxyl", "atoms_within_4_Å_of_the_defect_or_described_below,_by_their_numbers_in_this_cell,_xyz_in_Å": "H 162: 0.00 0.00 0.00; O 100: 0.20 -0.28 0.91; O 87: 1.43 1.09 -0.82; Zn 38: 1.25 1.44 1.21; Zn 36: -1.43 -0.35 1.87; Ga 26: 1.73 -0.58 -1.68; O 105: 0.19 -1.82 -2.03; O 126: -2.52 -1.08 0.28; In 8: -1.43 -2.36 -0.87; In 3: 1.73 -1.97 1.24; O 114: -2.37 1.20 -1.78; O 149: 2.54 -1.84 -0.59; O 85: -0.07 -3.10 0.83; O 136: 3.02 0.31 1.55; O 144: -2.36 1.28 2.20; O 134: -1.10 3.32 -0.06; O 146: 0.60 1.55 3.14; In 19: -3.62 0.75 -0.15; Ga 31: -1.63 2.84 -1.72; O 128: 1.09 -1.78 3.15; Zn 69: 2.05 2.75 -1.59; O 139: 1.62 -0.12 -3.48; Zn 71: 3.79 1.11 -0.09", "nuclei": [{"nucleus": "²H of atom 162", "is": "a hydroxyl's H", "neighbours_(and_how_many_O_each_metal_has)": "nearest O at 0.970 and 1.98 Å; its O has Zn at 1.89 Å (4 O), Zn at 2.04 Å (5 O), In at 2.30 Å (6 O)", "C_Q_MHz": {"r²SCAN": 0.281, "LAK": 0.281, "HSE06": 0.284}, "η": {"r²SCAN": 0.03, "LAK": 0.03, "HSE06": 0.04}}, {"nucleus": "¹⁷O of atom 100", "is": "a hydroxyl's O", "neighbours_(and_how_many_O_each_metal_has)": "Zn at 1.89 Å (4 O), Zn at 2.04 Å (5 O), In at 2.30 Å (6 O); H at 0.970 Å", "from_the_defect_Å": 0.97, "in_the_perfect_film": "Zn at 1.90 Å (4 O), Zn at 1.99 Å (5 O), In at 2.18 Å (5 O), Ga at 2.19 Å (5 O)", "moved_from_there_Å": 0.39, "in_the_perfect_film_in_r²SCAN": {"C_Q_MHz": -3.01, "η": 0.16}, "C_Q_MHz": {"r²SCAN": -6.22, "LAK": -6.53, "HSE06": -6.25}, "η": {"r²SCAN": 0.39, "LAK": 0.36, "HSE06": 0.4}}, {"nucleus": "⁶⁷Zn of atom 69", "is": "the most changed metal within 4 Å", "neighbours": "O at 1.93, 1.93, 1.97 and 2.00 Å; nearest metal Zn at 2.82 Å", "from_the_defect_Å": 3.79, "in_the_perfect_film": "O at 1.92, 1.93, 1.97 and 1.98 Å; nearest metal Zn at 2.87 Å", "moved_from_there_Å": 0.14, "in_the_perfect_film_in_r²SCAN": {"C_Q_MHz": -11.4, "η": 0.62}, "C_Q_MHz": {"r²SCAN": 12.9, "LAK": 13.1, "HSE06": 13.1}, "η": {"r²SCAN": 0.6, "LAK": 0.59, "HSE06": 0.6}}], "other_atoms_within_4_Å": {"columns": "the atom (and its neighbours), its distance from the defect in Å, C_Q in MHz in the perfect film in r²SCAN, the same here in r²SCAN, LAK and HSE06, and η here in r²SCAN", "rows": ["O 87 (GaZn3, was Ga2Zn2) 1.98 3.50 -4.36 -4.18 -4.48 0.50", "Zn 38 (5 O) 2.26 16.5 22.7 23.3 22.7 0.45", "Zn 36 (4 O) 2.38 -21.7 28.1 28.6 28.4 0.26", "Ga 26 (5 O) 2.48 -16.7 24.8 24.9 25.5 0.96", "O 105 (In2GaZn) 2.73 2.61 3.37 3.20 3.54 0.37", "O 126 (In2Zn2) 2.76 -3.21 -3.05 -2.83 -3.27 0.58", "In 8 (5 O) 2.89 258 174 174 183 0.84", "In 3 (6 O, was 5 O) 2.90 -327 -408 -407 -431 0.26", "O 114 (In2Ga) 3.19 4.87 4.09 3.72 4.36 0.27", "O 149 (InGaZn) 3.20 5.21 5.69 5.35 5.91 0.14", "O 85 (In2Zn2) 3.21 -1.30 -1.36 -1.31 -1.44 0.52", "O 136 (InGaZn2, was GaZn2) 3.41 -3.46 -2.68 -2.55 -2.76 0.04", "O 144 (InZn2, was In2Zn2) 3.47 3.10 -2.59 -2.36 -2.76 0.97", "O 134 (Ga2Zn) 3.49 4.40 3.82 3.53 3.99 0.69", "O 146 (InZn3) 3.55 -1.19 1.47 1.35 1.57 0.35", "In 19 (5 O, was 6 O) 3.70 211 232 230 245 0.74", "Ga 31 (4 O) 3.70 18.3 20.2 20.3 21.0 0.43", "O 128 (In2Zn, was In2Zn2) 3.78 3.46 3.51 3.27 3.70 0.21", "O 139 (Ga2Zn2, was GaZn2) 3.84 4.65 3.38 3.26 3.44 0.30", "Zn 71 (5 O, was 4 O) 3.95 11.4 -9.5 -9.7 -9.9 0.86"]}, "run_times": ["r²SCAN ground state, with core levels and field gradients, in VASP, 2 runs (162 to 163 atoms): 604 to 1,687 s each on 16 vCPUs (AMD EPYC, Intel Xeon).", "LAK ground state, with core levels and field gradients, in VASP (163 atoms): 516 s on 16 vCPUs (Intel Xeon).", "HSE06 ground state, with core levels and field gradients, in VASP (163 atoms): 2,311 s on 16 vCPUs (Intel Xeon)."]}